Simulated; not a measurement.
{"formula": "Ge4SeS3", "space_group": "P-1", "property": "a dopant's or impurity's charge states, levels and formation energy", "of": {"defect": "Ir on Ge's site", "site": ["Ge", "2i", 0.1141, 0.2519, 0.1172]}, "series": ["Guests on Ge's site in Ge4SeS3 (P-1)", "Ir on Ge's site in different crystals"], "results": {"r²SCAN+rVV10": {"method": {"name": "r²SCAN+rVV10 supercell at one k-point, searched from several starting structures in PBEsol, corrected for its size, and set against HSE06's band edges, with the energies of the states that are stable or nearly so from a larger supercell of 144 atoms at four k-points", "program": "VASP 6.6.1 for the supercells and the alignment of the band edges, and our DFT code for the host's permittivities, gap in HSE06 and competing phases, with our own scripts for the search, the relaxations and the size correction", "known_error": "As it's run here, against 33 measured levels of 4d and 5d metals on a site (21 in Si or Ge), this method was 0.18 eV off on average, or 14% of the gap (35% at worst), and mostly too high, where guessing mid-gap is 26% off. Any that it didn't find in the gap (5) count as at its edge. That passed our mark. The tests of the method as it's run here weren't blind: the calculation, and our rules for which values count, were refined after results on those cases had been seen, though nothing was fitted to them. Formation energies were checked only for 8 interstitial 3d metals in Si, and were 0.43 eV (16%) from measured ones on average, and mostly too low.", "formation_energies": "They are VASP's, all raised by 0.08 eV, which is our DFT code's difference from it on single points at a charge of −1, each with its own elements. That is because VASP's PAW files here are lighter."}, "values": {"host_band_gap_in_HSE06_eV": 1.62, "stable_charges": [1, 0, -1, -2, -3], "transition_levels": [{"charges": "+1/0", "above_valence_band_eV": 0.61, "below_conduction_band_eV": 1.01}, {"charges": "0/-1", "above_valence_band_eV": 0.75, "below_conduction_band_eV": 0.87}, {"charges": "-1/-2", "above_valence_band_eV": 1.12, "below_conduction_band_eV": 0.5}, {"charges": "-2/-3", "below_conduction_band_eV": 0.41}], "formation_energy_with_fermi_level_at_valence_band_top_eV": {"+1": 1.82, "0": 2.43, "-1": 3.18, "-2": 4.3, "-3": 5.51}, "formation_energy_with_fermi_level_in_mid_gap_eV": 2.37, "growth_for_these_energies": {"favours_the_defect": "most", "chemical_potentials_from_elements_at_0_K_eV": {"Ir": -1.48, "Ge": 0.0}, "in_equilibrium_with": ["the phases into which the crystal would decompose, in its place", "elemental Ge", "solid GeS₂ from the Materials Project", "solid Ge₃Ir₂S₃ from OQMD"]}, "unpaired_electrons": {"+1": 0, "0": 1, "-1": 0, "-2": 1, "-3": 0}, "capture_of_a_carrier": {"check_of_the_relaxation_energy": {"method": "r²SCAN+rVV10 in VASP, on its own structures, corrected for each cell's size", "in_the_first_supercell_at_one_k_point_eV": 0.28, "in_144_atoms_with_four_k_points_eV": 0.31}, "charge_before": 0, "captures": "electron", "zero_phonon_line_eV": 0.87, "relaxation_energy_eV": 0.28, "mean_phonon_energy_meV": 22, "huang_rhys_factor": 12.5, "classical_barrier_to_nonradiative_capture_eV": 0.32, "emission_peak_if_radiative_eV": 0.59, "emission_width_at_300_K_eV": 0.29}}, "bader_charges": {"method": "Bader's partition of r²SCAN+rVV10's density in our DFT code, on VASP's structures and spins, in units of e. They are usually much smaller than formal charges.", "by_the_cell's_charge": {"+1": {"guest": 0.25, "atom_that_it_replaces": 0.81, "nearest_neighbours": [{"element": "Ge", "count": 2, "mean_charge": 0.93, "in_the_perfect_crystal": 0.83}, {"element": "Se", "count": 1, "mean_charge": -0.52, "in_the_perfect_crystal": -0.68}, {"element": "S", "count": 3, "mean_charge": -0.7, "in_the_perfect_crystal": -0.86}]}, "0": {"guest": 0.12, "atom_that_it_replaces": 0.81, "nearest_neighbours": [{"element": "Ge", "count": 2, "mean_charge": 0.87, "in_the_perfect_crystal": 0.83}, {"element": "Se", "count": 1, "mean_charge": -0.55, "in_the_perfect_crystal": -0.68}, {"element": "S", "count": 3, "mean_charge": -0.74, "in_the_perfect_crystal": -0.86}]}, "−1": {"guest": -0.01, "atom_that_it_replaces": 0.81, "nearest_neighbours": [{"element": "Ge", "count": 2, "mean_charge": 0.83, "in_the_perfect_crystal": 0.83}, {"element": "Se", "count": 1, "mean_charge": -0.57, "in_the_perfect_crystal": -0.68}, {"element": "S", "count": 3, "mean_charge": -0.77, "in_the_perfect_crystal": -0.86}]}, "−2": {"guest": -0.13, "atom_that_it_replaces": 0.81, "nearest_neighbours": [{"element": "Ge", "count": 2, "mean_charge": 0.74, "in_the_perfect_crystal": 0.83}, {"element": "Se", "count": 1, "mean_charge": -0.59, "in_the_perfect_crystal": -0.68}, {"element": "S", "count": 3, "mean_charge": -0.8, "in_the_perfect_crystal": -0.86}]}, "−3": {"guest": -0.26, "atom_that_it_replaces": 0.81, "nearest_neighbours": [{"element": "Ge", "count": 2, "mean_charge": 0.68, "in_the_perfect_crystal": 0.83}, {"element": "Se", "count": 1, "mean_charge": -0.61, "in_the_perfect_crystal": -0.68}, {"element": "S", "count": 3, "mean_charge": -0.83, "in_the_perfect_crystal": -0.86}]}}}, "second_code": {"method": "Our DFT code repeated the stable states in r²SCAN+rVV10 as single points on VASP's structures and spins, with its own PAW files and its own energies of the elements. It then searched each for a lower electronic state, with the spin free and the atoms held. The structures, the band edges, any change in a larger supercell and any hydrogen-like estimate are taken from the first calculation, so those aren't checked.", "levels_above_valence_band": {"(+1/0)": {"VASP_eV": 0.61, "dft_eV": 0.62, "difference_as_percent_of_the_gap": 0.6}, "(0/−1)": {"VASP_eV": 0.75, "dft_eV": 0.77, "difference_as_percent_of_the_gap": 1.4}, "(−1/−2)": {"VASP_eV": 1.12, "dft_eV": 1.14, "difference_as_percent_of_the_gap": 1.1}, "(−2/−3)": {"dft_eV": 1.24, "difference_as_percent_of_the_gap": 1.5}}, "formation_energy_from_the_elements_in_mid_gap": {"VASP_eV": 0.82, "dft_eV": 0.89, "difference_as_percent": 9.3}, "search_by_charge": {"+1": "It found no state more than 0.05 eV lower.", "0": "It found no state more than 0.05 eV lower.", "−1": "It found no state more than 0.05 eV lower.", "−2": "It found no state more than 0.05 eV lower.", "−3": "It found no state more than 0.05 eV lower."}}, "g0w0": {"method": "Our DFT code ran G₀W₀ from r²SCAN, without spin–orbit coupling, on the host's own cell, with a k-mesh of 3×3×2, and on the defect's closed shells, with the supercell's 64 sites and one k-point. A closed shell's quasiparticle gives the level with the atoms held, and our own code corrects that for the cell's size, taking its charge as a point. VASP's energy of the relaxation that follows is added where an electron leaves, and subtracted where one arrives. A level that takes several electrons at once is the mean of its steps. These levels weren't converged in the cell's size or checked against measurements, and a d or f level can depend strongly on the functional from which G₀W₀ starts.", "host's_gap_eV": 1.77, "levels": {"(+1/0)": {"r²SCAN+rVV10's_level_as_percent_of_HSE06's_gap": 38, "G₀W₀'s_level_above_its_valence_band_eV": 0.72, "as_percent_of_its_gap": 41, "steps": [{"from_charge": 1, "to_charge": 0, "r²SCAN+rVV10's_relaxation_energy_eV": 0.28, "change_in_a_larger_supercell_eV": 0.01}]}, "(0/−1)": {"r²SCAN+rVV10's_level_as_percent_of_HSE06's_gap": 46, "G₀W₀'s_level_above_its_valence_band_eV": 0.81, "as_percent_of_its_gap": 46, "steps": [{"from_charge": -1, "to_charge": 0, "G₀W₀'s_level_with_the_atoms_held_eV": 0.51, "r²SCAN+rVV10's_relaxation_energy_eV": 0.27, "change_in_a_larger_supercell_eV": 0.03}]}, "(−1/−2)": {"r²SCAN+rVV10's_level_as_percent_of_HSE06's_gap": 69, "G₀W₀'s_level_above_its_valence_band_eV": 1.29, "as_percent_of_its_gap": 73, "steps": [{"from_charge": -1, "to_charge": -2, "G₀W₀'s_level_with_the_atoms_held_eV": 1.79, "r²SCAN+rVV10's_relaxation_energy_eV": 0.42, "change_in_a_larger_supercell_eV": -0.08}]}, "(−2/−3)": {"r²SCAN+rVV10's_level_as_percent_of_HSE06's_gap": 75, "G₀W₀'s_level_above_its_valence_band_eV": 1.33, "as_percent_of_its_gap": 75, "steps": [{"from_charge": -3, "to_charge": -2, "G₀W₀'s_level_with_the_atoms_held_eV": 1.16, "r²SCAN+rVV10's_relaxation_energy_eV": 0.24, "change_in_a_larger_supercell_eV": -0.07}]}}}}, "HSE06": {"method": {"name": "HSE06 supercell at one k-point, with the atoms relaxed from where r²SCAN+rVV10 left them after a search in PBEsol, and corrected for its size, with r²SCAN+rVV10's changes of energy in a larger supercell of 144 atoms at four k-points", "program": "Our DFT code, after the semilocal runs in VASP 6.6.1, with our own scripts for the search, the relaxations and the size correction", "known_error": "As it's run here, against 33 measured levels of 4d and 5d metals on a site (21 in Si or Ge), this method was 0.12 eV off on average, or 10% of the gap (32% at worst), and mostly too high, where guessing mid-gap is 26% off. Any that it didn't find in the gap (6) count as at its edge. That passed our mark. The tests of the method as it's run here weren't blind: the calculation, and our rules for which values count, were refined after results on those cases had been seen, though nothing was fitted to them."}, "values": {"host_band_gap_eV": 1.64, "stable_charges": [1, 0, -1, -2, -3], "transition_levels": [{"charges": "+1/0", "above_valence_band_eV": 0.72, "below_conduction_band_eV": 0.92}, {"charges": "0/-1", "above_valence_band_eV": 0.79, "below_conduction_band_eV": 0.84}, {"charges": "-1/-2", "above_valence_band_eV": 1.23, "below_conduction_band_eV": 0.41}, {"charges": "-2/-3", "above_valence_band_eV": 1.27, "below_conduction_band_eV": 0.37}], "capture_of_a_carrier": {"check_of_the_relaxation_energy": {"method": "r²SCAN+rVV10 in VASP, on its own structures, corrected for each cell's size", "in_the_first_supercell_at_one_k_point_eV": 0.28, "in_144_atoms_with_four_k_points_eV": 0.31}, "charge_before": 0, "captures": "electron", "zero_phonon_line_eV": 0.84, "relaxation_energy_eV": 0.33, "mean_phonon_energy_meV": 23, "huang_rhys_factor": 14.2, "classical_barrier_to_nonradiative_capture_eV": 0.2, "emission_peak_if_radiative_eV": 0.51, "emission_width_at_300_K_eV": 0.32}}}, "DD-RSH-CAM": {"method": {"name": "DD-RSH-CAM supercell at one k-point, with the atoms relaxed from where r²SCAN+rVV10 left them after a search in PBEsol, and corrected for its size, with r²SCAN+rVV10's changes of energy in a larger supercell of 144 atoms at four k-points", "program": "Our DFT code, after the semilocal runs in VASP 6.6.1, with our own scripts for the search, the relaxations and the size correction", "known_error": "As it's run here, against 31 measured levels of 4d and 5d metals on a site (21 in Si or Ge), this method was 0.17 eV off on average, or 13% of the gap (32% at worst), and mostly too high, where guessing mid-gap is 25% off. Any that it didn't find in the gap (6) count as at its edge. That passed our mark. It gave no value for 2 more. The tests of the method as it's run here weren't blind: the calculation, and our rules for which values count, were refined after results on those cases had been seen, though nothing was fitted to them."}, "values": {"host_band_gap_eV": 1.57, "stable_charges": [1, 0, -1, -2, -3], "transition_levels": [{"charges": "+1/0", "above_valence_band_eV": 0.7, "below_conduction_band_eV": 0.87}, {"charges": "0/-1", "above_valence_band_eV": 0.81, "below_conduction_band_eV": 0.76}, {"charges": "-1/-2", "above_valence_band_eV": 1.23, "below_conduction_band_eV": 0.34}, {"charges": "-2/-3", "above_valence_band_eV": 1.26, "below_conduction_band_eV": 0.31}], "capture_of_a_carrier": {"check_of_the_relaxation_energy": {"method": "r²SCAN+rVV10 in VASP, on its own structures, corrected for each cell's size", "in_the_first_supercell_at_one_k_point_eV": 0.27, "in_144_atoms_with_four_k_points_eV": 0.28}, "charge_before": -1, "captures": "hole", "zero_phonon_line_eV": 0.81, "relaxation_energy_eV": 0.31, "mean_phonon_energy_meV": 20, "huang_rhys_factor": 15.5, "classical_barrier_to_nonradiative_capture_eV": 0.2, "emission_peak_if_radiative_eV": 0.5, "emission_width_at_300_K_eV": 0.31}}}}, "formation_energy_from_the_elements_in_mid_gap": {"about": "The guest comes from its element at 0 K, and any atom that it replaces returns to its own, so no compound limits their chemical potentials. The Fermi level is in the middle of HSE06's gap, and each method has its own lowest charge there. The elements have r²SCAN's structures and magnetic orders in each method, but for weak moments and moves worth under 0.05 eV, and any change that r²SCAN found in a larger supercell is added in each. Unless it's noted otherwise, the r²SCAN and rev-vdW-DF2 values are VASP's, shifted by our DFT code's difference from it on single points in r²SCAN. The HSE06 value comes from the same code and supercells as its levels, with no dispersion forces. The rev-vdW-DF2 value comes from single points in VASP on r²SCAN's structures and spins, at each charge within 0.5 eV of the lowest in r²SCAN. HSE06's and rev-vdW-DF2's formation energies haven't been checked against measurements. HSE06's value rests on elemental Ir, and a hybrid is poorly suited to a metal with partly filled d bands.", "r²SCAN+rVV10": {"program": "VASP, shifted towards our DFT code", "charge": -1, "energy_eV": 0.89}, "HSE06": {"program": "our DFT code", "charge": -1, "energy_eV": 0.59, "by_charge_with_fermi_level_at_valence_band_top_eV": {"+1": -0.1, "0": 0.62, "−1": 1.41, "−2": 2.63, "−3": 3.9}}, "rev-vdW-DF2": {"program": "VASP, shifted towards our DFT code", "charge": -1, "energy_eV": 1.31}, "agreement": {"on_the_sign": "they agree", "spread_eV": 0.72, "spread_as_percent_of_the_mean_size": 77}}, "explaining_quantities": {"about": "These are for the first supercell, and the charges that came out stable, except those whose energy is only an estimate. Each functional relaxes from the last one's structure, and stops once it's predicted to gain under 8 meV more (16 in r²SCAN, after its first step), so distances may be a few hundredths of an Å off its own minimum, or still the last one's. One k-point can split bonds that should be equal, by as much as 6% for a soft centre in a narrow gap, and so a splitting of that size doesn't show a real distortion. A guest's move off its site may be false too. Orbitals are Kohn–Sham ones at the supercell's one k-point, which misses the band edges, and count from that functional's own valence-band top with no correction for the cell's charge, so they aren't transition levels. The nearest atoms needn't all be bonded.", "host_band_edges_on_r²SCAN+rVV10's_structure_with_the_mean_potentials_aligned": {"r²SCAN+rVV10": {"valence_band_top_eV": 0.0, "conduction_band_bottom_eV": 1.24}, "HSE06": {"valence_band_top_eV": -0.19, "conduction_band_bottom_eV": 1.43}}, "host_static_permittivity_in_r²SCAN_principal_values": [16.8, 17.2, 20.9], "r²SCAN+rVV10": {"moments_and_shares": "within VASP's atomic spheres", "nearest_atoms_of_the_replaced_atom_Å": {"S": [2.44, 2.44], "Se": [2.57]}, "by_charge": {"+1": {"nearest_atoms_Å": {"S": [2.37, 2.4, 2.42], "Se": [2.57], "Ge": [2.61, 2.63]}, "guest_off_its_site_Å": 0.91, "largest_move_of_a_host_atom_Å": 0.95, "the_cell's_moment_μB": 0, "highest_filled_orbital": {"eV": -0.26, "percent_on_the_guest": 2}, "lowest_empty_orbital": {"eV": 0.68, "percent_on_the_guest": 39}}, "0": {"nearest_atoms_Å": {"S": [2.35, 2.43, 2.53], "Ge": [2.52, 2.58], "Se": [2.56]}, "guest_off_its_site_Å": 0.9, "largest_move_of_a_host_atom_Å": 0.93, "the_cell's_moment_μB": 1, "moment_on_the_guest_μB": 0.28, "highest_filled_orbital": {"eV": 0.21, "percent_on_the_guest": 25}, "lowest_empty_orbital": {"percent_on_the_guest": 33}}, "-1": {"nearest_atoms_Å": {"S": [2.34, 2.45, 2.69], "Ge": [2.44, 2.52], "Se": [2.57]}, "guest_off_its_site_Å": 0.92, "largest_move_of_a_host_atom_Å": 0.94, "the_cell's_moment_μB": 0, "highest_filled_orbital": {"eV": 0.28, "percent_on_the_guest": 26}, "lowest_empty_orbital": {"eV": 1.13, "percent_on_the_guest": 32}}, "-2": {"nearest_atoms_Å": {"S": [2.32, 2.56, 2.64], "Ge": [2.43, 2.45], "Se": [2.58]}, "guest_off_its_site_Å": 0.91, "largest_move_of_a_host_atom_Å": 0.9, "the_cell's_moment_μB": 1, "moment_on_the_guest_μB": 0.21, "highest_filled_orbital": {"eV": 0.5, "percent_on_the_guest": 22}, "lowest_empty_orbital": {"eV": 0.87, "percent_on_the_guest": 28}}, "-3": {"nearest_atoms_Å": {"S": [2.33, 2.67, 2.69], "Ge": [2.39, 2.41], "Se": [2.58]}, "guest_off_its_site_Å": 0.93, "largest_move_of_a_host_atom_Å": 0.92, "the_cell's_moment_μB": 0, "highest_filled_orbital": {"eV": 0.55, "percent_on_the_guest": 24}, "lowest_empty_orbital": {"eV": 1.39, "percent_on_the_guest": 4}}}}, "HSE06": {"moments_and_shares": "Hirshfeld's and Voronoi's, in our DFT code", "nearest_atoms_of_the_replaced_atom_Å": {"S": [2.43, 2.44], "Se": [2.56]}, "by_charge": {"+1": {"nearest_atoms_Å": {"S": [2.36, 2.38, 2.39], "Se": [2.53], "Ge": [2.61, 2.63]}, "guest_off_its_site_Å": 0.91, "largest_move_of_a_host_atom_Å": 0.98, "the_cell's_moment_μB": 0, "highest_filled_orbital": {"eV": -0.25, "percent_on_the_guest": 1}, "lowest_empty_orbital": {"eV": 1.23, "percent_on_the_guest": 27}}, "0": {"nearest_atoms_Å": {"S": [2.35, 2.4, 2.5], "Se": [2.52], "Ge": [2.54, 2.59]}, "guest_off_its_site_Å": 0.9, "largest_move_of_a_host_atom_Å": 0.97, "the_cell's_moment_μB": 1, "moment_on_the_guest_μB": 0.3, "highest_filled_orbital": {"eV": 0.28, "percent_on_the_guest": 16}, "lowest_empty_orbital": {"eV": 1.13, "percent_on_the_guest": 22}}, "-1": {"nearest_atoms_Å": {"S": [2.34, 2.42, 2.68], "Ge": [2.47, 2.52], "Se": [2.53]}, "guest_off_its_site_Å": 0.93, "largest_move_of_a_host_atom_Å": 0.99, "the_cell's_moment_μB": 0, "highest_filled_orbital": {"eV": 0.3, "percent_on_the_guest": 17}, "lowest_empty_orbital": {"eV": 1.67, "percent_on_the_guest": 15}}, "-2": {"nearest_atoms_Å": {"S": [2.34, 2.51, 2.63], "Ge": [2.45, 2.46], "Se": [2.53]}, "guest_off_its_site_Å": 0.91, "largest_move_of_a_host_atom_Å": 0.95, "the_cell's_moment_μB": 1, "moment_on_the_guest_μB": 0.23, "highest_filled_orbital": {"eV": 0.57, "percent_on_the_guest": 13}, "lowest_empty_orbital": {"eV": 1.37, "percent_on_the_guest": 17}}, "-3": {"nearest_atoms_Å": {"S": [2.32, 2.66, 2.67], "Ge": [2.4, 2.41], "Se": [2.54]}, "guest_off_its_site_Å": 0.93, "largest_move_of_a_host_atom_Å": 0.96, "the_cell's_moment_μB": 0, "highest_filled_orbital": {"eV": 0.6, "percent_on_the_guest": 15}, "lowest_empty_orbital": {"eV": 1.79, "percent_on_the_guest": 2}}}}, "DD-RSH-CAM": {"moments_and_shares": "Hirshfeld's and Voronoi's, in our DFT code", "nearest_atoms_of_the_replaced_atom_Å": {"S": [2.44, 2.44], "Se": [2.57]}, "by_charge": {"+1": {"nearest_atoms_Å": {"S": [2.36, 2.38, 2.39], "Se": [2.54], "Ge": [2.62, 2.65]}, "guest_off_its_site_Å": 0.9, "largest_move_of_a_host_atom_Å": 0.97, "the_cell's_moment_μB": 0, "highest_filled_orbital": {"eV": -0.25, "percent_on_the_guest": 1}, "lowest_empty_orbital": {"eV": 1.25, "percent_on_the_guest": 26}}, "0": {"nearest_atoms_Å": {"S": [2.35, 2.39, 2.52], "Se": [2.52], "Ge": [2.56, 2.61]}, "guest_off_its_site_Å": 0.89, "largest_move_of_a_host_atom_Å": 0.97, "the_cell's_moment_μB": 1, "moment_on_the_guest_μB": 0.34, "highest_filled_orbital": {"eV": 0.24, "percent_on_the_guest": 16}, "lowest_empty_orbital": {"eV": 1.19, "percent_on_the_guest": 21}}, "-1": {"nearest_atoms_Å": {"S": [2.34, 2.42, 2.7], "Ge": [2.47, 2.54], "Se": [2.53]}, "guest_off_its_site_Å": 0.92, "largest_move_of_a_host_atom_Å": 0.99, "the_cell's_moment_μB": 0, "highest_filled_orbital": {"eV": 0.27, "percent_on_the_guest": 16}, "lowest_empty_orbital": {"eV": 1.66, "percent_on_the_guest": 12}}, "-2": {"nearest_atoms_Å": {"S": [2.34, 2.52, 2.65], "Ge": [2.45, 2.47], "Se": [2.53]}, "guest_off_its_site_Å": 0.91, "largest_move_of_a_host_atom_Å": 0.95, "the_cell's_moment_μB": 1, "moment_on_the_guest_μB": 0.24, "highest_filled_orbital": {"eV": 0.56, "percent_on_the_guest": 13}, "lowest_empty_orbital": {"eV": 1.37, "percent_on_the_guest": 16}}, "-3": {"nearest_atoms_Å": {"S": [2.32, 2.68, 2.69], "Ge": [2.41, 2.42], "Se": [2.54]}, "guest_off_its_site_Å": 0.93, "largest_move_of_a_host_atom_Å": 0.97, "the_cell's_moment_μB": 0, "highest_filled_orbital": {"eV": 0.58, "percent_on_the_guest": 14}, "lowest_empty_orbital": {"eV": 1.75, "percent_on_the_guest": 1}}}}}, "structure": {"host": {"relaxed_in": "r²SCAN+rVV10", "relaxed_by": "our DFT code", "cell": {"a": 5.773, "b": 5.773, "c": 11.269, "alpha": 101.96, "beta": 101.63, "gamma": 101.46}, "sites": [["Ge", "2i", 0.1141, 0.2519, 0.1172], ["Ge", "2i", 0.2436, 0.6238, 0.6297], ["Ge", "2i", 0.2426, 0.8629, 0.371], ["Ge", "2i", 0.3783, 0.2491, 0.8775], ["Se", "2i", 0.299, 0.2985, 0.3499], ["S", "2i", 0.1939, 0.2135, 0.657], ["S", "2i", 0.2077, 0.6946, 0.1495], ["S", "2i", 0.2966, 0.8087, 0.8512]], "starting_structure": "an ordered model of a disordered alloy, made by putting other elements into a structure from the Materials Project or the Crystallography Open Database and relaxing it with the learned potential PET-OMat"}, "defect_in_r²SCAN+rVV10": {"supercell_vectors_Å": [[2.353, -11.303, 0.0], [-11.546, -0.059, -0.001], [-3.515, 2.827, -10.665]], "the_16_nearest_atoms_from_the_guest_by_charge_Å": {"+1": [["S", -1.13, 0.94, -1.86], ["S", -2.12, -0.57, 0.97], ["S", 0.1, 2.22, 0.96], ["Se", 0.72, -0.54, 2.41], ["Ge", 0.23, -2.22, -1.36], ["Ge", 2.21, 0.29, -1.4], ["Ge", 2.49, 2.63, 0.81], ["Ge", -2.03, -3.0, 0.8], ["S", 2.52, -1.99, -1.92], ["Ge", -1.16, 3.42, -1.52], ["Ge", -3.58, 0.48, -1.57], ["S", 1.46, -3.55, 1.1], ["S", 3.79, -0.68, 1.13], ["Ge", -2.36, -0.23, 3.43], ["S", 1.74, 0.89, -3.71], ["Ge", -0.27, 2.44, 3.44]], "0": [["S", -1.16, 0.87, -1.85], ["S", -2.14, -0.66, 0.93], ["Ge", 0.18, -2.22, -1.18], ["S", 0.11, 2.31, 1.01], ["Se", 0.7, -0.56, 2.4], ["Ge", 2.12, 0.24, -1.46], ["Ge", 2.46, 2.61, 0.8], ["S", 2.49, -2.04, -1.93], ["Ge", -2.04, -3.07, 0.74], ["Ge", -3.6, 0.39, -1.6], ["Ge", -1.26, 3.41, -1.66], ["S", 3.78, -0.72, 1.11], ["S", 1.46, -3.59, 1.06], ["Ge", -2.35, -0.3, 3.38], ["Ge", -3.19, 2.51, 0.9], ["S", 1.68, 0.83, -3.77]], "-1": [["S", -1.18, 0.85, -1.83], ["Ge", 0.1, -2.22, -1.02], ["S", -2.16, -0.67, 0.97], ["Ge", 2.06, 0.2, -1.44], ["Se", 0.68, -0.52, 2.42], ["S", 0.06, 2.44, 1.13], ["Ge", 2.4, 2.67, 0.86], ["S", 2.5, -2.04, -1.88], ["Ge", -2.07, -3.1, 0.8], ["Ge", -3.58, 0.35, -1.57], ["S", 3.76, -0.69, 1.14], ["S", 1.46, -3.57, 1.13], ["Ge", -1.36, 3.48, -1.68], ["Ge", -2.34, -0.29, 3.4], ["Ge", -3.19, 2.5, 0.94], ["S", 1.64, 0.82, -3.75]], "-2": [["S", -1.08, 0.87, -1.87], ["Ge", 0.15, -2.17, -1.07], ["Ge", 2.13, 0.25, -1.17], ["S", -2.22, -0.73, 1.04], ["Se", 0.7, -0.55, 2.42], ["S", 0.15, 2.4, 1.09], ["Ge", 2.5, 2.64, 0.8], ["S", 2.56, -2.04, -1.85], ["Ge", -2.05, -3.11, 0.79], ["Ge", -3.56, 0.43, -1.72], ["Ge", -1.18, 3.41, -1.71], ["S", 3.8, -0.71, 1.09], ["S", 1.49, -3.59, 1.09], ["Ge", -3.1, 2.46, 0.89], ["Ge", -2.36, -0.35, 3.42], ["S", 1.81, 0.83, -3.7]], "-3": [["S", -1.09, 0.85, -1.87], ["Ge", 0.14, -2.15, -1.04], ["Ge", 2.13, 0.38, -1.05], ["Se", 0.66, -0.55, 2.44], ["S", -2.31, -0.72, 1.12], ["S", 0.09, 2.42, 1.17], ["S", 2.54, -2.01, -1.79], ["Ge", 2.45, 2.68, 0.89], ["Ge", -2.11, -3.07, 0.82], ["Ge", -1.2, 3.39, -1.68], ["S", 3.77, -0.7, 1.15], ["Ge", -3.59, 0.45, -1.74], ["S", 1.46, -3.6, 1.12], ["Ge", -3.13, 2.44, 0.93], ["S", 1.79, 0.83, -3.74], ["Ge", -2.44, -0.36, 3.48]]}}}, "notes": {"on all the methods": ["Charges from +3 to −3 were calculated, in a supercell of 64 atoms whose images lie 11.5 Å apart. There, at one mean-value k-point, away from Γ, VASP relaxed 154 defect structures with PBEsol, and then, with r²SCAN+rVV10, the best at each charge that the defect held. A relaxation stops, often at its first step in the second functional, once it is predicted to gain under 4 meV more in the first or 8 meV in the second (16 after its first step), and that gain is counted. One that runs out of steps may have up to 50 meV left. The size correction (after Kumagai and Oba) uses a static permittivity of 17 to 21 by axis. Of the structures in PBEsol, 60 began from random distortions on the reported site, at charges of +1, 0, −1, −2 and −3. Where PBEsol left other forms near the best there, the lowest few were relaxed in r²SCAN+rVV10 too. That stage found no clearly lower state that is counted. Since the first supercell's size can decide between close structures, one more of them, at a charge of −1, was relaxed in r²SCAN+rVV10 in a larger one too. No clearly lower state came of that. Each of three sites of Ge had its own search through the charges. The numbers here are for the site Ge1, on which the defect costs least in r²SCAN+rVV10, to within 0.05 eV, at a charge of 0. Of the four sites that Ge has, only three were calculated.", "The levels on the other sites are only for information, and are from r²SCAN+rVV10's energies in the first supercell, counted from HSE06's valence-band top. On Ge3 it costs 0.64 eV more in mid-gap, and has (+1/0) at 0.65 eV; (0/−1) at 0.71 eV; (−1/−3) at 0.99 eV.", "Only the nearest neighbours are listed, so longer bonds may be left out.", "An element's sites are numbered in the order in which the structure lists them.", "Every value leaves out spin–orbit coupling, which in r²SCAN+rVV10 hardly changes the host's gap. It is strong in the 5d shell of Ir, so any level or spin that involves that shell is less sure.", "The host was relaxed with its symmetry kept. On a coarser k-mesh that both codes took, VASP's gap with the supercell's PAW files differs from our DFT code's in HSE06 by +0.005 eV (+0.3%), and in DD-RSH-CAM by +0.045 eV (+2.9%). The conduction-band bottom is set by our DFT code's gap, so depths below it from VASP's cells would change by as much against VASP's own.", "DD-RSH-CAM's share of exact exchange comes from the electronic permittivity in r²SCAN, and wasn't made self-consistent. Fitted to the screening in the random-phase approximation on r²SCAN's bands, its inverse range is 1.26 Å⁻¹.", "The search can still miss a lower structure. In 91 settled defects of a random sample, twelve further random starting structures at each charge that they held lowered the least energy at some Fermi level by over 0.1 eV in 11, in r²SCAN's first supercell. The median of those falls was 0.4 eV (17% of the gap), and the largest 1.9 eV. Counting unstable charges too, 27 of 424 states fell by over 0.1 eV. This record's values include no such further random structures.", "To scale any error here, 0.1 eV is 6.2% of this crystal's gap in HSE06. The tests and other runs of ours that the methods' notes cite mostly used earlier builds of the programs."], "on r²SCAN+rVV10": ["Aligned by the mean electrostatic potential, HSE06's valence-band top lies 0.19 eV below r²SCAN+rVV10's, and its conduction-band bottom 0.19 eV above r²SCAN+rVV10's, whose gap is 1.24 eV with the supercell's settings. Unless it is said below, a deep level stays put while those edges move, so its depth changes by that edge's shift.", "With r²SCAN+rVV10, VASP also relaxed the states that are stable or nearly so in a larger supercell, of 144 atoms whose images lie 15.3 Å apart, and corrected them likewise. That changed their energies by −0.02 eV at +1, −0.01 eV at 0, 0.00 eV at 0 with the hole trapped, +0.01 eV at −1, −0.06 eV at −2 and −0.14 eV at −3. In that cell they and the perfect crystal were last relaxed with four k-points in place of one, which by itself changed their energies by up to 0.06 eV, except that a state with a trapped or a widely spread carrier kept one, and takes that change from a state without it. The results include those changes, while the structures and the relaxation that follows a capture are the first cell's. Any other charge takes the change of the nearest one that was repeated without a trapped carrier. Counting from the valence-band top, the first cell alone gave (+1/0) at 0.60 eV; (0/−1) at 0.72 eV; (−1/−2) at 1.20 eV; (−2/−3) at 1.28 eV.", "At a charge of +1, it has 3 S at 2.37 to 2.42 Å, 1 Se at 2.57 Å and 2 Ge at 2.62 Å, where Ge had 2 S at 2.44 Å and 1 Se at 2.56 Å, and lies 0.9 Å off the site, and one Se atom has moved 0.9 Å towards the defect's site. At a charge of 0, with one unpaired electron and 56% of the atoms' spin on one Ir and one Ge, it has 3 S at 2.35 to 2.53 Å, 2 Ge at 2.52 to 2.58 Å and 1 Se at 2.56 Å, where Ge had 2 S at 2.44 Å and 1 Se at 2.56 Å, and lies 0.9 Å off the site, and one Se atom has moved 0.9 Å towards the defect's site. At a charge of −1, it has 3 S at 2.34 to 2.69 Å, 2 Ge at 2.44 to 2.52 Å and 1 Se at 2.57 Å, where Ge had 2 S at 2.44 Å and 1 Se at 2.56 Å, and lies 0.9 Å off the site, and one Se atom has moved 0.9 Å towards the defect's site. At a charge of −2, with one unpaired electron and 52% of the atoms' spin on one Ir and one Ge, it has 3 S at 2.32 to 2.64 Å, 2 Ge at 2.44 Å and 1 Se at 2.58 Å, where Ge had 2 S at 2.44 Å and 1 Se at 2.56 Å, and lies 0.9 Å off the site, and one Se atom has moved 0.9 Å towards the defect's site. At a charge of −3, it has 3 S at 2.33 to 2.69 Å, 2 Ge at 2.40 Å and 1 Se at 2.58 Å, where Ge had 2 S at 2.44 Å and 1 Se at 2.56 Å, and lies 0.9 Å off the site, and one Se atom has moved 0.9 Å towards the defect's site.", "These energies put the crystal 27 meV per atom above its competing phases of other formulas, which is within the functional's error, so it is taken as level with them, which narrows the chemical potentials' range or fixes them.", "At a charge of 0 the defect can capture an electron from the conduction-band bottom, which frees 0.87 eV. The atoms then move, by 3.8 amu^½ Å in mass-weighted distance, and give 0.28 eV to phonons, so the emission peaks at 0.59 eV. Of that relaxation, 0.05 eV is the correction for the cell's size, mostly for the ions' polarisation beyond it. The motion and its forces are only those within the cell. By the forces that set off that motion, the phonons' mean energy is 22 meV, and so the Huang–Rhys factor is 12. That makes the band 0.18 eV wide at half its height in the cold, and 0.29 eV at 300 K. The two states' parabolas cross 0.32 eV up, which is the classical barrier to capture without light. Any error in HSE06's gap passes into these energies. Stiff modes rule the phonons' mean energy, so the Huang–Rhys factor is a lower bound. This isn't the light of a transition within Ir's own d or f shells, which wasn't calculated. In our tests of an earlier version of this method in GaN, emission peaks were 0.15 to 0.9 eV too low, or 4 to 26% of its gap.", "Where Ir has a partly filled d or f shell, its levels are less sure, since r²SCAN misplaces such a shell.", "The charges 0 and −2 are stable by 0.07 eV at most, which is within this method's error, so they may not all be stable.", "The chemical potentials rest on energies at 0 K in r²SCAN+rVV10, by our DFT code, of the elements, the host and any competing phases, each relaxed within its symmetry and searched for lower magnetic states in small cells. Those phases were picked from lists of known and predicted crystals by earlier calculations and learned potentials' estimates, so one may have been missed. Unmeasured cells that seem to be only the host with a little of the guest weren't counted."], "on HSE06": ["Our DFT code then relaxed the perfect cell and seven of the defect's structures in HSE06, on the same lattice but without dispersion forces. The perfect cell's atoms moved by up to 0.02 Å, which gained 0.02 eV, and the defect's structures were given the same moves beforehand. The valence-band top and the gap of 1.64 eV are HSE06's by our DFT code for the crystal's own cell, whose atoms were relaxed likewise, but on a k-mesh and with its symmetry kept. That widened the gap by 0.02 eV.", "At each structure's end our DFT code searched for a lower electronic state, with the net spin free. The atoms were held in that search, so it can miss a state that is lower only once they have moved. For the states that count it found none more than 0.03 eV lower.", "With r²SCAN+rVV10, VASP also relaxed the states that are stable or nearly so in a larger supercell, of 144 atoms whose images lie 15.3 Å apart, and corrected them likewise. That changed their energies by −0.02 eV at +1, −0.01 eV at 0, +0.01 eV at −1, −0.06 eV at −2 and −0.14 eV at −3. In that cell they and the perfect crystal were last relaxed with four k-points in place of one, which by itself changed their energies by up to 0.06 eV, except that a state with a trapped or a widely spread carrier kept one, and takes that change from a state without it. HSE06 wasn't run in that cell, and its energies at those charges are given the same changes. Any other charge takes the change of the nearest one that was repeated without a trapped carrier. Where its own hole is spread and not trapped, that state takes the change of the one without it.", "As the Fermi level rises through the gap, the defect's charge goes from +1 to 0, then −1, then −2, then −3. (+1/0) lies 0.72 eV above the valence-band top and 0.92 eV below the conduction-band bottom. (0/−1) lies 0.79 eV above the valence-band top and 0.84 eV below the conduction-band bottom. (−1/−2) lies 1.23 eV above the valence-band top and 0.41 eV below the conduction-band bottom. (−2/−3) lies 1.27 eV above the valence-band top and 0.37 eV below the conduction-band bottom.", "At a charge of +1, it has 3 S at 2.36 to 2.39 Å, 1 Se at 2.53 Å and 2 Ge at 2.61 to 2.63 Å, where Ge had 2 S at 2.43 Å and 1 Se at 2.55 Å, and lies 0.9 Å off the site, and one Se atom has moved 1.0 Å towards the defect's site. At a charge of 0, with one unpaired electron and 48% of the atoms' spin on one Ir and one Ge, it has 3 S at 2.35 to 2.50 Å, 1 Se at 2.52 Å and 2 Ge at 2.54 to 2.59 Å, where Ge had 2 S at 2.43 Å and 1 Se at 2.55 Å, and lies 0.9 Å off the site, and one Se atom has moved 1.0 Å towards the defect's site. At a charge of −1, it has 3 S at 2.34 to 2.68 Å, 2 Ge at 2.47 to 2.52 Å and 1 Se at 2.53 Å, where Ge had 2 S at 2.43 Å and 1 Se at 2.55 Å, and lies 0.9 Å off the site, and one Se atom has moved 1.0 Å towards the defect's site. At a charge of −2, with one unpaired electron and 48% of the atoms' spin on one Ge and one Ir, it has 3 S at 2.34 to 2.63 Å, 2 Ge at 2.45 Å and 1 Se at 2.53 Å, where Ge had 2 S at 2.43 Å and 1 Se at 2.55 Å, and lies 0.9 Å off the site, and one Se atom has moved 0.9 Å towards the defect's site. At a charge of −3, it has 3 S at 2.32 to 2.67 Å, 2 Ge at 2.41 Å and 1 Se at 2.54 Å, where Ge had 2 S at 2.43 Å and 1 Se at 2.55 Å, and lies 0.9 Å off the site, and one Se atom has moved 1.0 Å towards the defect's site.", "The defect's own relaxation in HSE06 gained 0.04 eV at +1, 0.03 eV at 0, 0.03 eV at −1, 0.04 eV at −2 and 0.03 eV at −3.", "At a charge of 0 the defect can capture an electron from the conduction-band bottom, which frees 0.84 eV. The atoms then move, by 4.0 amu^½ Å in mass-weighted distance, and give 0.33 eV to phonons, so the emission peaks at 0.51 eV. Of that relaxation, 0.06 eV is the correction for the cell's size, mostly for the ions' polarisation beyond it. The motion and its forces are only those within the cell. By the forces that set off that motion, the phonons' mean energy is 23 meV, and so the Huang–Rhys factor is 14. That makes the band 0.21 eV wide at half its height in the cold, and 0.32 eV at 300 K. The two states' parabolas cross 0.20 eV up, which is the classical barrier to capture without light. Any error in HSE06's gap passes into these energies. Stiff modes rule the phonons' mean energy, so the Huang–Rhys factor is a lower bound. This isn't the light of a transition within Ir's own d or f shells, which wasn't calculated. This hybrid's light, as it's calculated here, wasn't checked against measurement.", "Where Ir has a partly filled d or f shell, its levels are less sure, since its starting structures and spins come from semilocal functionals, and a hybrid too can misplace such a shell.", "The charges 0 and −2 are stable by 0.04 eV at most, which is within this method's error, so they may not all be stable."], "on DD-RSH-CAM": ["Our DFT code then relaxed the perfect cell and seven of the defect's structures in DD-RSH-CAM, on the same lattice but without dispersion forces. The perfect cell's atoms moved by up to 0.01 Å, which gained 0.01 eV, and the defect's structures were given the same moves beforehand. The valence-band top and the gap of 1.57 eV are DD-RSH-CAM's by our DFT code for the crystal's own cell, whose atoms were relaxed likewise, but on a k-mesh and with its symmetry kept. That widened the gap by 0.01 eV. DD-RSH-CAM's share of exact exchange falls from 100% at short range to 9% at long range, which is the inverse of the crystal's electronic permittivity, and is half way between at 0.4 Å.", "At each structure's end our DFT code searched for a lower electronic state, with the net spin free. The atoms were held in that search, so it can miss a state that is lower only once they have moved. For the states that count it found none more than 0.03 eV lower.", "With r²SCAN+rVV10, VASP also relaxed the states that are stable or nearly so in a larger supercell, of 144 atoms whose images lie 15.3 Å apart, and corrected them likewise. That changed their energies by −0.02 eV at +1, −0.01 eV at 0, +0.01 eV at −1, −0.06 eV at −2 and −0.14 eV at −3. In that cell they and the perfect crystal were last relaxed with four k-points in place of one, which by itself changed their energies by up to 0.06 eV, except that a state with a trapped or a widely spread carrier kept one, and takes that change from a state without it. DD-RSH-CAM wasn't run in that cell, and its energies at those charges are given the same changes. Any other charge takes the change of the nearest one that was repeated without a trapped carrier. Where its own hole is spread and not trapped, that state takes the change of the one without it.", "As the Fermi level rises through the gap, the defect's charge goes from +1 to 0, then −1, then −2, then −3. (+1/0) lies 0.70 eV above the valence-band top and 0.87 eV below the conduction-band bottom. (0/−1) lies 0.81 eV above the valence-band top and 0.76 eV below the conduction-band bottom. (−1/−2) lies 1.23 eV above the valence-band top and 0.34 eV below the conduction-band bottom. (−2/−3) lies 1.26 eV above the valence-band top and 0.31 eV below the conduction-band bottom.", "That puts (+1/0) 1.01 eV, (0/−1) 0.87 eV, (−1/−2) 0.50 eV and (−2/−3) 0.41 eV below HSE06's conduction-band bottom.", "At a charge of +1, it has 3 S at 2.36 to 2.39 Å, 1 Se at 2.54 Å and 2 Ge at 2.62 to 2.65 Å, where Ge had 2 S at 2.43 Å and 1 Se at 2.56 Å, and lies 0.9 Å off the site, and one Se atom has moved 1.0 Å towards the defect's site. At a charge of 0, with one unpaired electron and 50% of the atoms' spin on one Ir and one Ge, it has 3 S at 2.35 to 2.52 Å, 1 Se at 2.52 Å and 2 Ge at 2.56 to 2.61 Å, where Ge had 2 S at 2.43 Å and 1 Se at 2.56 Å, and lies 0.9 Å off the site, and one Se atom has moved 1.0 Å towards the defect's site. At a charge of −1, it has 3 S at 2.34 to 2.70 Å, 2 Ge at 2.47 to 2.54 Å and 1 Se at 2.53 Å, where Ge had 2 S at 2.43 Å and 1 Se at 2.56 Å, and lies 0.9 Å off the site, and one Se atom has moved 1.0 Å towards the defect's site. At a charge of −2, with one unpaired electron and 47% of the atoms' spin on one Ir and one Ge, it has 3 S at 2.34 to 2.65 Å, 2 Ge at 2.46 Å and 1 Se at 2.53 Å, where Ge had 2 S at 2.43 Å and 1 Se at 2.56 Å, and lies 0.9 Å off the site, and one Se atom has moved 0.9 Å towards the defect's site. At a charge of −3, it has 3 S at 2.32 to 2.69 Å, 2 Ge at 2.41 Å and 1 Se at 2.54 Å, where Ge had 2 S at 2.43 Å and 1 Se at 2.56 Å, and lies 0.9 Å off the site, and one Se atom has moved 1.0 Å towards the defect's site.", "The defect's own relaxation in DD-RSH-CAM gained 0.04 eV at +1, 0.03 eV at 0, 0.03 eV at −1, 0.04 eV at −2 and 0.03 eV at −3.", "At a charge of −1 the defect can capture a hole from the valence-band top, which frees 0.81 eV. The atoms then move, by 4.1 amu^½ Å in mass-weighted distance, and give 0.31 eV to phonons, so the emission peaks at 0.50 eV. Of that relaxation, 0.05 eV is the correction for the cell's size, mostly for the ions' polarisation beyond it. The motion and its forces are only those within the cell. By the forces that set off that motion, the phonons' mean energy is 20 meV, and so the Huang–Rhys factor is 15. That makes the band 0.19 eV wide at half its height in the cold, and 0.31 eV at 300 K. The two states' parabolas cross 0.20 eV up, which is the classical barrier to capture without light. Any error in DD-RSH-CAM's gap passes into these energies. Stiff modes rule the phonons' mean energy, so the Huang–Rhys factor is a lower bound. This isn't the light of a transition within Ir's own d or f shells, which wasn't calculated. This hybrid's light, as it's calculated here, wasn't checked against measurement.", "Where Ir has a partly filled d or f shell, its levels are less sure, since its starting structures and spins come from semilocal functionals, and a hybrid too can misplace such a shell.", "The charges 0 and −2 are stable by 0.06 eV at most, which is within this method's error, so they may not all be stable."]}, "run_times": ["HSE06 single point, with a search for lower states, in our DFT code, 2 runs (64 atoms): 160 to 227 s each on 8 vCPUs (AMD EPYC).", "HSE06 relaxation, with a search for lower states, in our DFT code, 8 runs (64 atoms): 416 to 1,286 s each on 8 vCPUs (AMD EPYC, Intel Xeon).", "HSE06 band edges of the host in our DFT code, 2 runs (16 atoms): 45 to 98 s each on 16 vCPUs (Intel Xeon).", "HSE06 relaxation of the host's own cell in our DFT code (16 atoms): 64 s on 8 vCPUs (Intel Xeon).", "DD-RSH-CAM single point, with a search for lower states, in our DFT code, 2 runs (64 atoms): 388 to 594 s each on 8 vCPUs (AMD EPYC, Intel Xeon).", "DD-RSH-CAM relaxation, with a search for lower states, in our DFT code, 8 runs (64 atoms): 649 to 1,644 s each on 8 vCPUs (AMD EPYC, Intel Xeon).", "DD-RSH-CAM band edges of the host in our DFT code, 2 runs (16 atoms): 66 to 135 s each on 16 vCPUs (Intel Xeon).", "DD-RSH-CAM relaxation of the host's own cell in our DFT code (16 atoms): 215 s on 8 vCPUs (Intel Xeon).", "HSE06 single point of a reference in our DFT code, 2 runs (1 to 2 atoms): 16 to 20 s each on 8 vCPUs (AMD EPYC).", "r²SCAN+rVV10 single point, with a search for lower states, in our DFT code, 6 runs (64 atoms): 151 to 476 s each on 8 vCPUs (Intel Xeon).", "r²SCAN+rVV10 single point of a reference in our DFT code, 2 runs (1 to 2 atoms): 3 to 10 s each on 8 vCPUs (AMD EPYC, Intel Xeon).", "G₀W₀ of the host in our DFT code (16 atoms): 32 s on 16 vCPUs (AMD EPYC).", "G₀W₀ of a doped supercell in our DFT code, 3 runs (64 atoms): 91 to 94 s each on 16 vCPUs (AMD EPYC)."]}